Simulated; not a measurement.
{"material": "amorphous SiO₂/largely crystalline HfO₂ with an oxide layer of 50% Al and 50% Be, at 3.6×10¹⁴ cations/cm²", "family": "thinner and thicker dipole layers between amorphous silica and largely crystalline hafnia", "design": {"dopant": "Be", "codopant": "Al", "share": 50, "cations": 4}, "added_cations_1e14_per_cm2": {"Al": 1.81, "Be": 1.81}, "method": "Learned potentials made this structure. NEP89 quenched the two films, and PET-MAD relaxed them, and then, with every mass set to 25 u, melted the middle of the stack at 5000 K, held it at 3200 K for 4.5 ps, cooled it to 1400 K in 9 ps and then to 100 K, and relaxed it. r²SCAN in our DFT code at 500 eV (PAW, Γ point, dipole correction) then relaxed it for up to 12 steps, towards 0.12 eV/Å. Atoms tagged 0 stayed where the potentials put them, and those tagged 2 moved as one body. The undoped stacks' and crystalline oxides' values were calculated beforehand in our DFT code, with the same PAW files. A threshold shift is the vacuum step of a blank, which is the same stack with a layer of HfO₂, less this stack's. The blank's layer has as many cations as this one. What HSE06 adds to the blank is taken from a blank with eight. No cell was tested for whether bonds still join the silica to the hafnia.", "check_against_measurements": {"summary": "At these doses this method failed its check, on La, Al and Y. With 4 cations their shifts from the blank were 0.165 V off (root mean square), where predicting no shift gives 0.166, and with 12 they were 0.37 V off, against 0.29. From the stack with no layer, which wasn't the check's zero, they were 0.05 and 0.20 V off. At both doses the three came out in the measured order, and differences between them were 0.04 and 0.31 V off, against 0.26 and 0.47 for predicting none. The measured values were interpolated or scaled from other doses. The other elements, and the gap, thickness and energy, are unchecked.", "properties": {}}, "limits": "There is no silicon channel, gate metal or fixed charge, and the layer was put at the interface by hand. The potentials have no explicit long-range electrostatics. PET-MAD's energies favour large dipoles more than r²SCAN's do, so it probably exaggerates differences between layers. The slab's free faces can set its gap. The melt's height is fixed by an assumed volume for each oxide, which the added thickness mostly repeats.", "zero_of_the_shifts": "The blank only adds HfO₂ to HfO₂, which should shift nothing, yet its vacuum step lies 0.21 ± 0.05 V from that of the stack with no layer, for an unknown cause. So the zero of these shifts is unsure by about that much, and those from the blank were mostly more negative than the measured ones.", "cells": 126, "threshold_shift_V": {"mean": 0.135, "standard_error": 0.071}, "added_thickness_angstrom": {"mean": 0.804, "standard_error": 0.023}, "slab_gap_r2SCAN_plus_HSE06_opening_eV": {"mean": 5.031, "standard_error": 0.051}, "energy_per_cation_from_crystalline_oxide_eV": {"mean": 0.608, "standard_error": 0.058}, "single_cells_shifts_V": [0.04, 0.45, 1.16, 1.06, -0.27, 0.49, 0.51, 0.31, -1.69, 0.18, 1.24, 0.92, -0.34, -2.13, 1.39, -0.08, -0.23, -0.61, 0.8, 0.63, 0.34, 0.6, -0.74, 0.53, -0.97, 0.45, 0.7, 0.0, 0.83, 0.8, -0.69, -0.18, -1.14, 0.61, 0.22, 0.33, 0.23, 0.82, 0.82, 0.23, 1.12, 1.12, -0.18, 1.38, -0.79, -0.99, -0.28, -0.62, 0.98, 0.06, -0.82, 0.07, 1.09, 0.64, -0.44, 0.02, -1.44, 0.53, -0.26, 0.97, 0.18, 0.11, 0.77, 1.32, -0.91, -0.77, 0.12, 1.61, -0.05, 0.21, -0.2, -1.85, -0.08, -0.45, 0.57, 1.38, 1.0, 0.56, -1.07, 1.61, -0.13, 0.64, 0.07, -0.63, 0.89, 0.44, -0.2, 0.07, -0.69, 0.84, 0.45, 1.78, 0.48, -0.72, -1.33, 1.07, 0.52, -0.75, -0.57, -0.85, -0.0, -0.16, 1.86, 0.42, -0.33, -1.36, 0.13, 0.28, 0.16, -1.36, 0.23, -0.18, 0.32, -0.31, -0.86, -1.29, 0.64, 0.44, -0.43, 0.69, 0.2, 0.49, -0.21, 0.23, 1.3, 0.79], "report": "Means over 126 cells, each ± its standard error. Learned potentials melted, quenched and relaxed them, and r²SCAN relaxed their middles further.\nLeft out: 2 because the gap was under 0.2 eV.\nThreshold shift from the blank: +0.13 ± 0.07 V. Single cells scatter by 0.80 V, with quartiles of −0.33, +0.20 and +0.64 V.\nThat is a dipole of +0.10 ± 0.05 D for each added cation, counted positive where the hafnia's side is positive.\nFrom the stack with no layer, the shift would be +0.34 ± 0.08 V. At this dose that zero came nearer the measurements, on the three elements that were compared.\nFormal ionic charges on the same atoms, with no electronic screening, would give +0.13 ± 0.28 V from the blank.\nIn 4 of the cells, HSE06 at fixed atoms moves the shift by +0.02 ± 0.01 V. That isn't included.\nMeasured with Al alone, in other stacks: +40 mV for each 10¹⁴/cm² (Suarez-Segovia et al., IEEE Electron Device Letters), and +0.12 V for 0.56 nm of its oxide (Zheng et al., IEEE Transactions on Electron Devices, 2022).\nNo measured shift was compared for Be.\nAl: effective coordination number 4.0, with Al–O bonds of 1.78 Å. Of its oxygens, 45% also bind Si and 64% Hf. Its depths have a standard deviation of 1.8 Å.\nBe: effective coordination number 3.1, with Be–O bonds of 1.57 Å. Of its oxygens, 49% also bind Si and 64% Hf. Its depths have a standard deviation of 2.0 Å.\nAgainst the stack with no layer, Si–O–Si bridges change by −2.1 ± 0.2 a cell, and oxygens on just one Si by +4.2 ± 0.4. Against the blank, whose HfO₂ itself opens about two bridges, they change by −0.5 ± 0.2 and +1.1 ± 0.3.\nThickness added to the stack with no layer: +0.80 ± 0.02 Å. The melt was held 0.74 Å taller, by an assumed 20.4 Å³ for each added cation with its oxygen, so this thickness mostly repeats an input.\nGap of the whole slab: 5.03 ± 0.05 eV, against 5.13 in the blank. It is r²SCAN's mean of 3.94 eV, plus the 1.09 eV that HSE06 adds in 4 of the cells.\nIn r²SCAN the highest filled state lies 95% on O, with 32% in the two unmelted outer layers. In r²SCAN the lowest empty state lies 55% on Hf, 42% on O, with 67% in the two unmelted outer layers. A state's shares are as our DFT code divides it among the atoms, and another division would give other shares.\nEnergy to take in a cation from Al₂O₃ (space group 167, relaxed in r²SCAN in VASP) and BeO (space group 186, relaxed in r²SCAN in VASP): +0.61 ± 0.06 eV. It includes what the fast quench leaves in the glass.\nThe blank's layer has as many cations as this one. What HSE06 adds to the blank is taken from a blank with eight. No cell was tested for whether bonds still join the silica to the hafnia.\nr²SCAN's root mean square force on the melted atoms was 0.17 eV/Å before it relaxed them. The largest force left in a cell has a median of 0.10 eV/Å, and is at most 2.05.", "run_times": ["melt and quench of 2 cells with the learned potential PET-MAD, 64 runs (153 atoms): 2,022 to 5,559 s each on 4 vCPUs (AMD EPYC, Intel Xeon).", "r²SCAN relaxation in our DFT code, 128 runs (153 atoms): 87 to 717 s each on 16 vCPUs (AMD EPYC, Intel Xeon).", "HSE06 single point in our DFT code, 4 runs (153 atoms): 352 to 826 s each on 16 vCPUs (AMD EPYC, Intel Xeon)."]}